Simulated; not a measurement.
{"material": "amorphous Si₀.₇Y₀.₃O₁.₈₅ on InGaAs₂", "family": "amorphous insulators on silicon, germanium and other cubic channels", "design": {"channel": "InGaAs2", "host": "Si", "guest": "Y", "share": 0.3, "nitrogen": 0}, "what": "one periodic stack of amorphous Si₀.₇Y₀.₃O₁.₈₅ and InGaAs₂(001), with two interfaces", "formula": "Ga24In24Y16As40O110Si37", "method": "A stack is periodic, with two abrupt interfaces on InGaAs₂(001), and has no native oxide, interlayer, hydrogen or fixed charge. Both of the channel's faces end in Ga and In. The insulator has just enough extra anions to take the electrons of the faces' cut bonds. The channel is an unstrained, ordered cell of eight atoms, and not a random alloy. The insulator was melted and quenched between the faces by the learned potential PET-MAD, with every mass set to 25 u, under restraints that keep the channel whole, its back bonds free of anions, the anions apart and the film unpolarised. Then r²SCAN relaxed it for up to about eight steps at one k-point, with the channel's inner planes held, and lined up the two sides by the potentials at their atoms. The insulator's edges are medians over 6 cells of the glass alone, which PET-MAD quenched and r²SCAN relaxed. They are from PBE0 with 1/ε∞ of exact exchange, in one snapshot of PET-MAD's zero-point and 300 K vibrations. The channel's edges are HSE06's at r²SCAN's lattice, with the valence edge raised as spin–orbit coupling raises r²SCAN's. The code is our DFT code, but for the channel's lattice and spin–orbit shift and the glass's ε∞, which are VASP's.", "check_against_measurements": {"summary": "This method failed its check, against internal photoemission from one group on 12 channels and photoemission from seven groups on silicon. Between channels, a change in the insulator's conduction edge over the channel's valence edge was 0.68 eV off (root mean square), where 0.5 was allowed and predicting no change gives 0.70. A change of insulator was 0.69 eV off for electrons, against 0.64, and 0.87 for holes, against 0.92. Without silica, both were about twice as far off as predicting no change. Against internal photoemission, the conduction edges of insulators other than silica lay 0.5 eV too low on silicon, on average, and 0.5 eV too high on germanium. Barriers for holes were 0.7 eV too high on average, and Al₂O₃'s and HfO₂'s on silicon 0.9 to 2.3 eV too high. Nine of the alloy channels weren't compared, SiGe among them. The channel's gap, which the barrier for electrons subtracts, is unchecked, as are the density, the permittivity and the bonds.", "properties": {}}, "caveats": ["The potential feels no long-range field, and it sets where the ions near the interface end up, and so the interface's dipole. Melting eight pairs again in r²SCAN moved their mean barriers by up to 0.7 eV, and the standard errors leave that out.", "A stack has a gap if r²SCAN gives it over 0.3 eV at its one k-point. The others are averaged in, and the mean is unsound if they are the majority.", "By our own rule, a cell is partly crystallised if its cations' strongest Bragg peak is over half a perfect crystal's. Glassy ones have 0.15 to 0.4 of it, and some lie between.", "The hybrid's gaps of these glasses can miss those of real films by about 2 eV either way. Silica's is 9.9 eV against a measured 8.9 (Afanas'ev and Stesmans, 2000)."], "this_stack": {"electron_barrier_ev": 3.65, "hole_barrier_ev": 3.64, "r2scan_gap_at_one_k_point_ev": 1.451}, "mean_of_all_stacks": {"electron_barrier_ev": 3.739, "hole_barrier_ev": 3.553, "percent_with_a_gap": 100.0}, "partly_crystallised": false, "strongest_bragg_peak_of_the_cations": 0.142, "mean_atom_of_the_channel_faces": {"bonds_to_insulator_anions": 2.0, "bonds_to_insulator_cations": 0.0, "bonds_along_the_face": 0.0, "share_with_under_four_bonds": 0.062}, "largest_force_left_ev_angstrom": 0.556, "quench_ps": 14.1, "structure_from_learned_potential": {"lattice_angstrom": [[11.782, 0.0, 0.0], [0.0, 11.782, 0.0], [0.0, 0.0, 33.326]], "sites_fractional": [["Ga", 0.0307, 0.0216, 0.436], ["In", 0.3028, 0.2776, 0.4364], ["Ga", 0.0169, 0.4959, 0.4472], ["In", 0.2753, 0.7747, 0.4503], ["Ga", 0.5071, 0.9844, 0.4518], ["In", 0.8073, 0.2948, 0.4378], ["Ga", 0.4929, 0.4933, 0.4377], ["In", 0.738, 0.7027, 0.439], ["As", 0.1308, 0.377, 0.4003], ["As", 0.4209, 0.1279, 0.397], ["As", 0.1228, 0.866, 0.3995], ["As", 0.3826, 0.6344, 0.3991], ["As", 0.6271, 0.3782, 0.397], ["As", 0.8979, 0.134, 0.3958], ["As", 0.6212, 0.8679, 0.4034], ["As", 0.9032, 0.6197, 0.3975], ["Ga", 0.0102, 0.2565, 0.3525], ["In", 0.2599, 0.0069, 0.3575], ["Ga", 0.0034, 0.7522, 0.3535], ["In", 0.2529, 0.507, 0.3538], ["Ga", 0.5141, 0.2583, 0.3519], ["In", 0.7522, 0.0029, 0.3559], ["Ga", 0.5012, 0.7517, 0.354], ["In", 0.7555, 0.506, 0.3528], ["As", 0.1151, 0.125, 0.3093], ["As", 0.385, 0.375, 0.3093], ["As", 0.1151, 0.625, 0.3093], ["As", 0.385, 0.875, 0.3093], ["As", 0.6151, 0.125, 0.3093], ["As", 0.885, 0.375, 0.3093], ["As", 0.6151, 0.625, 0.3093], ["As", 0.885, 0.875, 0.3093], ["Ga", 0.0, 0.0, 0.2651], ["In", 0.25, 0.25, 0.2651], ["Ga", 0.0, 0.5, 0.2651], ["In", 0.25, 0.75, 0.2651], ["Ga", 0.5, 0.0, 0.2651], ["In", 0.75, 0.25, 0.2651], ["Ga", 0.5, 0.5, 0.2651], ["In", 0.75, 0.75, 0.2651], ["As", 0.1151, 0.375, 0.221], ["As", 0.385, 0.125, 0.221], ["As", 0.1151, 0.875, 0.221], ["As", 0.385, 0.625, 0.221], ["As", 0.6151, 0.375, 0.221], ["As", 0.885, 0.125, 0.221], ["As", 0.6151, 0.875, 0.221], ["As", 0.885, 0.625, 0.221], ["Ga", 0.0, 0.25, 0.1768], ["In", 0.25, 0.0, 0.1768], ["Ga", 0.0, 0.75, 0.1768], ["In", 0.25, 0.5, 0.1768], ["Ga", 0.5, 0.25, 0.1768], ["In", 0.75, 0.0, 0.1768], ["Ga", 0.5, 0.75, 0.1768], ["In", 0.75, 0.5, 0.1768], ["As", 0.1151, 0.125, 0.1326], ["As", 0.385, 0.375, 0.1326], ["As", 0.1151, 0.625, 0.1326], ["As", 0.385, 0.875, 0.1326], ["As", 0.6151, 0.125, 0.1326], ["As", 0.885, 0.375, 0.1326], ["As", 0.6151, 0.625, 0.1326], ["As", 0.885, 0.875, 0.1326], ["Ga", 0.9991, 0.002, 0.0862], ["In", 0.243, 0.2508, 0.0868], ["Ga", 0.9997, 0.5008, 0.0912], ["In", 0.2487, 0.7539, 0.087], ["Ga", 0.4951, 0.0099, 0.089], ["In", 0.7428, 0.254, 0.0872], ["Ga", 0.4982, 0.5057, 0.0908], ["In", 0.7463, 0.7578, 0.0868], ["As", 0.099, 0.3793, 0.0448], ["As", 0.376, 0.1222, 0.0434], ["As", 0.1159, 0.8764, 0.0391], ["As", 0.3923, 0.6298, 0.0459], ["As", 0.5997, 0.3821, 0.0462], ["As", 0.8789, 0.1298, 0.0419], ["As", 0.6159, 0.8964, 0.0442], ["As", 0.8926, 0.626, 0.0456], ["Ga", 0.9521, 0.2852, 0.0001], ["In", 0.2671, 0.9832, 0.9936], ["Ga", 0.044, 0.7055, 0.0022], ["In", 0.2571, 0.4906, 0.0075], ["Ga", 0.4558, 0.2796, 0.0017], ["In", 0.7596, 0.0007, 0.9944], ["Ga", 0.4894, 0.7798, 0.0047], ["In", 0.7526, 0.4952, 0.0083], ["O", 0.635, 0.2222, 0.6218], ["O", 0.1712, 0.6356, 0.9799], ["O", 0.6418, 0.4374, 0.5118], ["O", 0.6747, 0.5489, 0.7972], ["O", 0.5706, 0.2389, 0.539], ["O", 0.5761, 0.461, 0.8989], ["O", 0.0595, 0.2403, 0.7803], ["O", 0.2646, 0.976, 0.5878], ["O", 0.7736, 0.7715, 0.9161], ["O", 0.4302, 0.7088, 0.5971], ["O", 0.7481, 0.0165, 0.614], ["Si", 0.268, 0.3392, 0.8661], ["Si", 0.9845, 0.8314, 0.6721], ["O", 0.073, 0.5815, 0.7561], ["O", 0.348, 0.9505, 0.4585], ["Si", 0.086, 0.9278, 0.8907], ["Si", 0.9686, 0.1545, 0.7592], ["Si", 0.1971, 0.233, 0.7817], ["Si", 0.7124, 0.3215, 0.6421], ["Si", 0.8833, 0.3644, 0.579], ["Y", 0.4896, 0.7888, 0.5414], ["O", 0.4015, 0.6702, 0.6702], ["Si", 0.6546, 0.5738, 0.5071], ["Y", 0.9998, 0.8688, 0.7952], ["O", 0.0821, 0.5826, 0.4877], ["Y", 0.236, 0.5682, 0.5305], ["O", 0.4875, 0.1537, 0.844], ["Si", 0.6, 0.1439, 0.932], ["O", 0.5885, 0.6016, 0.4639], ["Si", 0.9966, 0.5934, 0.9078], ["Si", 0.1117, 0.0411, 0.6935], ["O", 0.1734, 0.8743, 0.9232], ["O", 0.8787, 0.5804, 0.884], ["O", 0.4005, 0.6338, 0.9029], ["O", 0.2982, 0.1137, 0.8807], ["O", 0.0467, 0.4741, 0.9259], ["O", 0.4862, 0.5673, 0.835], ["Si", 0.7599, 0.7561, 0.7079], ["O", 0.8912, 0.7755, 0.5569], ["O", 0.59, 0.7359, 0.9656], ["Y", 0.6434, 0.0583, 0.5551], ["O", 0.4847, 0.0838, 0.6047], ["O", 0.9527, 0.0371, 0.7809], ["O", 0.6166, 0.6677, 0.8889], ["O", 0.3991, 0.3262, 0.8791], ["O", 0.4372, 0.3167, 0.6003], ["O", 0.1993, 0.1793, 0.5624], ["Y", 0.7648, 0.7052, 0.8438], ["Y", 0.9436, 0.6235, 0.5347], ["O", 0.8438, 0.0821, 0.5478], ["O", 0.704, 0.7842, 0.6643], ["O", 0.2026, 0.9945, 0.5136], ["O", 0.6115, 0.8804, 0.5794], ["Si", 0.5495, 0.4781, 0.8041], ["O", 0.2472, 0.0366, 0.7102], ["O", 0.8956, 0.7847, 0.7059], ["O", 0.7959, 0.8683, 0.8134], ["O", 0.5766, 0.3581, 0.8276], ["O", 0.8783, 0.4909, 0.7742], ["Si", 0.1047, 0.2687, 0.5423], ["O", 0.0858, 0.0665, 0.8975], ["O", 0.2785, 0.6152, 0.7325], ["O", 0.1075, 0.8915, 0.8454], ["O", 0.3321, 0.1692, 0.4894], ["O", 0.789, 0.3134, 0.5489], ["O", 0.4828, 0.4527, 0.7643], ["O", 0.8751, 0.8707, 0.9786], ["O", 0.3814, 0.4593, 0.6792], ["O", 0.2342, 0.098, 0.7844], ["Si", 0.9798, 0.5669, 0.7914], ["O", 0.0323, 0.7196, 0.6489], ["Y", 0.3178, 0.0476, 0.6428], ["Si", 0.6805, 0.8812, 0.7869], ["O", 0.4188, 0.8888, 0.6502], ["Y", 0.7581, 0.401, 0.9136], ["Si", 0.4973, 0.2124, 0.6236], ["O", 0.9586, 0.9936, 0.4838], ["O", 0.2362, 0.118, 0.9567], ["O", 0.3285, 0.7199, 0.5057], ["O", 0.041, 0.0261, 0.5628], ["O", 0.849, 0.224, 0.7532], ["O", 0.3573, 0.3766, 0.9795], ["Si", 0.3112, 0.5751, 0.6871], ["Y", 0.3873, 0.3148, 0.5348], ["O", 0.6189, 0.2133, 0.7479], ["O", 0.926, 0.6856, 0.8068], ["O", 0.0232, 0.1275, 0.7143], ["O", 0.3823, 0.4895, 0.5573], ["Si", 0.1638, 0.5668, 0.8464], ["O", 0.399, 0.4026, 0.4695], ["O", 0.4337, 0.1112, 0.7483], ["O", 0.1236, 0.0801, 0.6475], ["Si", 0.4243, 0.0596, 0.8732], ["O", 0.4973, 0.0647, 0.9148], ["Y", 0.4231, 0.3197, 0.7232], ["Si", 0.6744, 0.6841, 0.9341], ["Si", 0.1457, 0.6714, 0.6268], ["O", 0.7311, 0.5671, 0.95], ["O", 0.2028, 0.5737, 0.656], ["O", 0.9017, 0.4129, 0.4669], ["Si", 0.3187, 0.0311, 0.7543], ["O", 0.2329, 0.6386, 0.8115], ["Si", 0.7367, 0.2734, 0.7326], ["Y", 0.918, 0.0854, 0.6141], ["O", 0.6416, 0.4365, 0.6373], ["O", 0.3671, 0.8397, 0.9765], ["O", 0.9258, 0.9106, 0.6385], ["O", 0.4146, 0.9329, 0.8568], ["O", 0.2403, 0.2935, 0.8227], ["Si", 0.8937, 0.8146, 0.9361], ["O", 0.0074, 0.2985, 0.5762], ["O", 0.7446, 0.2634, 0.6849], ["O", 0.7118, 0.2276, 0.4825], ["Si", 0.1814, 0.0391, 0.559], ["O", 0.1119, 0.6451, 0.8837], ["Si", 0.9606, 0.0719, 0.5228], ["Si", 0.5226, 0.2785, 0.8624], ["Si", 0.7543, 0.5228, 0.757], ["Y", 0.41, 0.8024, 0.8154], ["O", 0.0393, 0.2596, 0.9561], ["Si", 0.679, 0.3056, 0.5199], ["O", 0.5991, 0.642, 0.5435], ["O", 0.6236, 0.2444, 0.8958], ["O", 0.1673, 0.2811, 0.8982], ["O", 0.8404, 0.3105, 0.6221], ["O", 0.2593, 0.2908, 0.7444], ["O", 0.8331, 0.3662, 0.975], ["O", 0.7039, 0.8366, 0.7415], ["O", 0.1712, 0.0938, 0.4435], ["Y", 0.2725, 0.7283, 0.9352], ["O", 0.9176, 0.3254, 0.8911], ["O", 0.8931, 0.4971, 0.576], ["Y", 0.7854, 0.8244, 0.601], ["O", 0.0727, 0.9092, 0.6971], ["O", 0.0535, 0.5058, 0.8271], ["O", 0.1453, 0.7905, 0.7637], ["O", 0.7122, 0.0719, 0.9411], ["O", 0.7499, 0.6251, 0.7249], ["Y", 0.4749, 0.5033, 0.6141], ["Si", 0.1824, 0.6626, 0.7634], ["O", 0.6005, 0.0293, 0.7033], ["Si", 0.2653, 0.0541, 0.4762], ["O", 0.6214, 0.0059, 0.7825], ["O", 0.9549, 0.8847, 0.9013], ["O", 0.973, 0.6947, 0.9439], ["O", 0.3622, 0.9091, 0.7677], ["O", 0.7802, 0.6255, 0.496], ["Si", 0.5714, 0.0815, 0.7457], ["Si", 0.1959, 0.1358, 0.9121], ["O", 0.2364, 0.7762, 0.6302], ["O", 0.184, 0.3704, 0.5269], ["O", 0.0292, 0.1908, 0.511], ["O", 0.2419, 0.4735, 0.8678], ["Si", 0.5097, 0.5717, 0.8844], ["O", 0.5956, 0.7918, 0.8096], ["O", 0.1272, 0.629, 0.5809], ["Y", 0.5986, 0.9495, 0.648], ["O", 0.709, 0.4062, 0.7389], ["Si", 0.0294, 0.3368, 0.917], ["Si", 0.3728, 0.7663, 0.6361], ["O", 0.5639, 0.2175, 0.97], ["O", 0.5541, 0.9622, 0.5034], ["O", 0.4324, 0.2015, 0.6666]]}, "structure_after_r2scan": {"lattice_angstrom": [[11.782, 0.0, 0.0], [0.0, 11.782, 0.0], [0.0, 0.0, 33.326]], "sites_fractional": [["Ga", 0.0196, 0.0204, 0.4342], ["In", 0.2889, 0.2665, 0.4372], ["Ga", 0.0182, 0.4902, 0.4422], ["In", 0.2529, 0.7615, 0.4503], ["Ga", 0.4921, 0.9717, 0.4517], ["In", 0.8052, 0.3011, 0.4414], ["Ga", 0.473, 0.4942, 0.4436], ["In", 0.7433, 0.7101, 0.4389], ["As", 0.1272, 0.3683, 0.3975], ["As", 0.4173, 0.1239, 0.3975], ["As", 0.1151, 0.8649, 0.3983], ["As", 0.3763, 0.6332, 0.3997], ["As", 0.6201, 0.3837, 0.402], ["As", 0.8896, 0.1391, 0.3961], ["As", 0.6143, 0.8621, 0.4029], ["As", 0.9018, 0.6203, 0.3964], ["Ga", 0.0053, 0.2525, 0.3516], ["In", 0.257, 0.004, 0.3576], ["Ga", 0.0017, 0.7508, 0.3521], ["In", 0.2517, 0.504, 0.3537], ["Ga", 0.5139, 0.2589, 0.354], ["In", 0.7495, 0.001, 0.3565], ["Ga", 0.4972, 0.7461, 0.3537], ["In", 0.7499, 0.5025, 0.3541], ["As", 0.1151, 0.125, 0.3093], ["As", 0.385, 0.375, 0.3093], ["As", 0.1151, 0.625, 0.3093], ["As", 0.385, 0.875, 0.3093], ["As", 0.6151, 0.125, 0.3093], ["As", 0.885, 0.375, 0.3093], ["As", 0.6151, 0.625, 0.3093], ["As", 0.885, 0.875, 0.3093], ["Ga", 0.0, 0.0, 0.2651], ["In", 0.25, 0.25, 0.2651], ["Ga", 0.0, 0.5, 0.2651], ["In", 0.25, 0.75, 0.2651], ["Ga", 0.5, 0.0, 0.2651], ["In", 0.75, 0.25, 0.2651], ["Ga", 0.5, 0.5, 0.2651], ["In", 0.75, 0.75, 0.2651], ["As", 0.1151, 0.375, 0.221], ["As", 0.385, 0.125, 0.221], ["As", 0.1151, 0.875, 0.221], ["As", 0.385, 0.625, 0.221], ["As", 0.6151, 0.375, 0.221], ["As", 0.885, 0.125, 0.221], ["As", 0.6151, 0.875, 0.221], ["As", 0.885, 0.625, 0.221], ["Ga", 0.0, 0.25, 0.1768], ["In", 0.25, 0.0, 0.1768], ["Ga", 0.0, 0.75, 0.1768], ["In", 0.25, 0.5, 0.1768], ["Ga", 0.5, 0.25, 0.1768], ["In", 0.75, 0.0, 0.1768], ["Ga", 0.5, 0.75, 0.1768], ["In", 0.75, 0.5, 0.1768], ["As", 0.1151, 0.125, 0.1326], ["As", 0.385, 0.375, 0.1326], ["As", 0.1151, 0.625, 0.1326], ["As", 0.385, 0.875, 0.1326], ["As", 0.6151, 0.125, 0.1326], ["As", 0.885, 0.375, 0.1326], ["As", 0.6151, 0.625, 0.1326], ["As", 0.885, 0.875, 0.1326], ["Ga", 0.9994, 0.9986, 0.086], ["In", 0.2418, 0.2513, 0.0871], ["Ga", 0.0006, 0.4992, 0.0898], ["In", 0.2477, 0.7524, 0.087], ["Ga", 0.4983, 0.0056, 0.0889], ["In", 0.7454, 0.2488, 0.0872], ["Ga", 0.4984, 0.5037, 0.0902], ["In", 0.7485, 0.7542, 0.0868], ["As", 0.0953, 0.3724, 0.0431], ["As", 0.3802, 0.1246, 0.0451], ["As", 0.1123, 0.8716, 0.0389], ["As", 0.3867, 0.6237, 0.0454], ["As", 0.601, 0.3765, 0.0465], ["As", 0.8734, 0.1164, 0.0409], ["As", 0.6159, 0.8876, 0.0431], ["As", 0.8921, 0.6235, 0.0439], ["Ga", 0.9444, 0.273, 0.0001], ["In", 0.2693, 0.9847, 0.9989], ["Ga", 0.0429, 0.7007, 0.9998], ["In", 0.2533, 0.4837, 0.0054], ["Ga", 0.4614, 0.2763, 0.0013], ["In", 0.7602, 0.9813, 0.9912], ["Ga", 0.4846, 0.7719, 0.0051], ["In", 0.7528, 0.4886, 0.0081], ["O", 0.6178, 0.2065, 0.6169], ["O", 0.1688, 0.6314, 0.9778], ["O", 0.6311, 0.4162, 0.5099], ["O", 0.6502, 0.5066, 0.7956], ["O", 0.5546, 0.2138, 0.5351], ["O", 0.5536, 0.4318, 0.8997], ["O", 0.0323, 0.1947, 0.7762], ["O", 0.2488, 0.9652, 0.5855], ["O", 0.7533, 0.7432, 0.9135], ["O", 0.4108, 0.6826, 0.5892], ["O", 0.7169, 0.9939, 0.6141], ["Si", 0.2422, 0.302, 0.8619], ["Si", 0.9468, 0.7726, 0.6666], ["O", 0.0445, 0.546, 0.7496], ["O", 0.3326, 0.9381, 0.4561], ["Si", 0.0653, 0.8957, 0.8865], ["Si", 0.9422, 0.1083, 0.755], ["Si", 0.17, 0.1877, 0.7786], ["Si", 0.69, 0.3035, 0.6409], ["Si", 0.8571, 0.3604, 0.5781], ["Y", 0.4831, 0.7501, 0.5333], ["O", 0.3742, 0.6262, 0.6606], ["Si", 0.6442, 0.5532, 0.5091], ["Y", 0.9695, 0.8279, 0.7939], ["O", 0.0867, 0.579, 0.4809], ["Y", 0.229, 0.5419, 0.5255], ["O", 0.4656, 0.11, 0.8443], ["Si", 0.5818, 0.1171, 0.9319], ["O", 0.5414, 0.5999, 0.4797], ["Si", 0.9725, 0.5595, 0.9036], ["Si", 0.0835, 0.986, 0.6901], ["O", 0.1539, 0.8377, 0.9173], ["O", 0.8493, 0.5386, 0.883], ["O", 0.3784, 0.6088, 0.8994], ["O", 0.2756, 0.0716, 0.8806], ["O", 0.0288, 0.4441, 0.9229], ["O", 0.4641, 0.5303, 0.8343], ["Si", 0.724, 0.7001, 0.7026], ["O", 0.8698, 0.7422, 0.5479], ["O", 0.5638, 0.7217, 0.9609], ["Y", 0.6268, 0.0279, 0.5554], ["O", 0.4729, 0.0516, 0.6039], ["O", 0.9224, 0.9925, 0.7774], ["O", 0.5943, 0.6374, 0.8871], ["O", 0.373, 0.2878, 0.8758], ["O", 0.4143, 0.282, 0.5994], ["O", 0.1689, 0.1654, 0.5617], ["Y", 0.7379, 0.6613, 0.8398], ["Y", 0.9358, 0.5931, 0.526], ["O", 0.8229, 0.0461, 0.5461], ["O", 0.6696, 0.7275, 0.6589], ["O", 0.1879, 0.9822, 0.5117], ["O", 0.5989, 0.8424, 0.5747], ["Si", 0.523, 0.4389, 0.8032], ["O", 0.2168, 0.9759, 0.7088], ["O", 0.8607, 0.722, 0.7003], ["O", 0.7668, 0.8207, 0.8077], ["O", 0.5509, 0.3192, 0.8265], ["O", 0.8517, 0.4482, 0.7672], ["Si", 0.0793, 0.2583, 0.5406], ["O", 0.0632, 0.0328, 0.8972], ["O", 0.247, 0.5904, 0.7249], ["O", 0.0855, 0.8656, 0.8407], ["O", 0.325, 0.1522, 0.4888], ["O", 0.7693, 0.2885, 0.5505], ["O", 0.452, 0.4146, 0.7643], ["O", 0.8659, 0.8429, 0.9742], ["O", 0.3527, 0.4217, 0.6791], ["O", 0.2053, 0.0528, 0.7817], ["Si", 0.9531, 0.5237, 0.7849], ["O", 0.0087, 0.6666, 0.6446], ["Y", 0.3016, 0.0133, 0.6429], ["Si", 0.6509, 0.8322, 0.7814], ["O", 0.3923, 0.8494, 0.6455], ["Y", 0.7388, 0.3779, 0.914], ["Si", 0.4825, 0.1808, 0.6221], ["O", 0.9442, 0.9798, 0.4802], ["O", 0.2145, 0.0941, 0.956], ["O", 0.3124, 0.7018, 0.5038], ["O", 0.0234, 1.0, 0.559], ["O", 0.8219, 0.1757, 0.7482], ["O", 0.3595, 0.37, 0.9795], ["Si", 0.282, 0.5381, 0.6817], ["Y", 0.3734, 0.29, 0.5344], ["O", 0.5906, 0.1619, 0.7421], ["O", 0.8982, 0.6387, 0.8034], ["O", 0.9998, 0.0769, 0.7111], ["O", 0.3693, 0.4634, 0.5565], ["Si", 0.1336, 0.5263, 0.8396], ["O", 0.3745, 0.3971, 0.4707], ["O", 0.4029, 0.0591, 0.7445], ["O", 0.1018, 0.0268, 0.6449], ["Si", 0.4036, 0.0207, 0.8757], ["O", 0.473, 0.0396, 0.918], ["Y", 0.3984, 0.2823, 0.7214], ["Si", 0.6512, 0.6618, 0.932], ["Si", 0.121, 0.6284, 0.6201], ["O", 0.7051, 0.5468, 0.9506], ["O", 0.1803, 0.5297, 0.6482], ["O", 0.9103, 0.4145, 0.4707], ["Si", 0.2885, 0.9802, 0.7531], ["O", 0.2027, 0.6001, 0.8051], ["Si", 0.7084, 0.2267, 0.7291], ["Y", 0.8923, 0.0109, 0.6106], ["O", 0.6083, 0.4127, 0.6413], ["O", 0.3617, 0.8399, 0.9792], ["O", 0.8799, 0.8384, 0.6313], ["O", 0.3976, 0.8896, 0.8627], ["O", 0.2127, 0.2471, 0.82], ["Si", 0.8768, 0.7814, 0.9318], ["O", 0.9879, 0.313, 0.5721], ["O", 0.7206, 0.2334, 0.6816], ["O", 0.7083, 0.2133, 0.4807], ["Si", 0.1622, 0.0252, 0.5571], ["O", 0.0754, 0.6069, 0.8741], ["Si", 0.9398, 0.051, 0.521], ["Si", 0.4974, 0.2377, 0.8607], ["Si", 0.7231, 0.4748, 0.7541], ["Y", 0.3864, 0.761, 0.8187], ["O", 0.0244, 0.2348, 0.9559], ["Si", 0.6649, 0.2824, 0.519], ["O", 0.6229, 0.6185, 0.551], ["O", 0.5987, 0.2124, 0.8943], ["O", 0.1446, 0.2463, 0.8955], ["O", 0.8172, 0.324, 0.6231], ["O", 0.2352, 0.2451, 0.7419], ["O", 0.8258, 0.355, 0.9755], ["O", 0.6717, 0.7837, 0.7363], ["O", 0.1597, 0.0917, 0.4437], ["Y", 0.2802, 0.7269, 0.9359], ["O", 0.8937, 0.2924, 0.8921], ["O", 0.8486, 0.4938, 0.5701], ["Y", 0.7457, 0.7312, 0.5899], ["O", 0.0284, 0.8598, 0.6906], ["O", 0.0285, 0.4584, 0.8191], ["O", 0.1099, 0.7564, 0.7593], ["O", 0.6938, 0.0425, 0.9391], ["O", 0.7082, 0.5706, 0.7202], ["Y", 0.4471, 0.4697, 0.6159], ["Si", 0.1518, 0.63, 0.7577], ["O", 0.565, 0.9777, 0.6977], ["Si", 0.2532, 0.0414, 0.475], ["O", 0.5931, 0.957, 0.7766], ["O", 0.9345, 0.8505, 0.8959], ["O", 0.9534, 0.6616, 0.9389], ["O", 0.332, 0.8619, 0.7705], ["O", 0.761, 0.5997, 0.4878], ["Si", 0.5402, 0.0315, 0.7399], ["Si", 0.1737, 0.1025, 0.9112], ["O", 0.2098, 0.7355, 0.6226], ["O", 0.1664, 0.3491, 0.5217], ["O", 0.9985, 0.1763, 0.5121], ["O", 0.2157, 0.4363, 0.8615], ["Si", 0.4877, 0.5403, 0.8834], ["O", 0.5668, 0.747, 0.8063], ["O", 0.1021, 0.59, 0.5738], ["Y", 0.5814, 0.8986, 0.6423], ["O", 0.6734, 0.3544, 0.7415], ["Si", 0.0092, 0.3065, 0.9157], ["Si", 0.3469, 0.7304, 0.6282], ["O", 0.5593, 0.1964, 0.9701], ["O", 0.5377, 0.9323, 0.502], ["O", 0.4185, 0.1695, 0.6655]]}, "definitions": "The barrier for holes is the channel's valence edge less the insulator's, and that for electrons is the insulator's conduction edge less the channel's. By our own rule, the glass's valence edge passes over one filled level for every 20 anions, which in oxides usually puts it 0.2 to 0.7 eV under the highest, and with nitrogen can put it further. Its conduction edge passes over up to as many empty levels that are spread over fewer than ten atoms.", "run_times": ["r²SCAN and HSE06 on the channel's crystal in our DFT code (8 atoms): 279 s on 16 vCPUs (AMD EPYC).", "melt, quench and vibrations of the glass with PET-MAD, 6 runs (114 atoms): 1,018 to 1,078 s each on 4 vCPUs (Intel Xeon).", "r²SCAN relaxation of the glass in our DFT code, 6 runs (114 atoms): 362 to 572 s each on 16 vCPUs (AMD EPYC, Intel Xeon).", "levels of the glass in our DFT code, once with HSE06 and twice with dielectric-dependent PBE0, 6 runs (114 atoms): 192 to 746 s each on 16 vCPUs (AMD EPYC, Intel Xeon).", "melt and quench of the insulator on the channel with PET-MAD, 10 runs (251 atoms): 561 to 1,678 s each on 16 vCPUs (AMD EPYC, Intel Xeon).", "r²SCAN relaxation of the stack in our DFT code, 10 runs (251 atoms): 242 to 694 s each on 16 vCPUs (AMD EPYC, Intel Xeon)."]}